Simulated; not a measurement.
{"formula": "ZnAlON", "space_group": "Pmc2_1", "property": "pair of antisites", "of": {"defect": "Al and Zn on each other's sites", "charge": 0}, "method": {"name": "r²SCAN supercell, relaxed in a fixed cell", "program": "dft", "known_error": "It wasn't checked against measurement; in our tests larger cells changed it by up to 0.52 eV, and may change it by more where the two atoms aren't neighbours or leave their sites."}, "notes": ["Two nearby atoms of unlike elements, from among Al and Zn, were exchanged in a supercell of 96 atoms that repeats every 10.9 Å, and all atoms were relaxed in the fixed cell.", "Only the neutral defect was calculated, though in a crystal with a gap a charged one may cost less.", "The remaining notes are on the crystal's structure and ground state.", "The gap of an oxide of Zn, Cd, In or tetravalent Sn in r²SCAN is often half the real one."], "values": {"energy_to_exchange_two_nearby_atoms_eV": 0.71}, "structure": {"cell": {"a": 3.146, "b": 5.514, "c": 5.084}, "sites": [["Zn", "2a", 0, 0.1504, 0], ["Al", "2b", 0.5, 0.3352, 0.4872], ["O", "2b", 0.5, 0.3609, 0.8456], ["N", "2a", 0, 0.1899, 0.3849]], "relaxed_in": "r²SCAN", "starting_structure": "a calculated one from the Open Quantum Materials Database"}, "ground_state": {"method": "r²SCAN", "program": "dft", "energy_above_hull_meV_per_atom": 0, "magnetic_order": "none"}, "notes_on_the_results": {"notes": ["The cheapest pair is Al–Zn (3.24 Å), whose exchange takes 0.71 eV.", "The mean distance to the atoms that were nearest to each site goes from 1.83 to 2.01 Å with Zn on Al's site (2 O and 2 N, which end at 1.92 to 2.15 Å) and from 2.04 to 1.86 Å with Al on Zn's site (2 O and 2 N).", "The crystal's gap in r²SCAN is 2.48 eV, and the swap leaves no level deep in it, and no free electrons or holes.", "A learned potential (PET-OMat) gave DFT its first guesses, and found no other low minimum by pushing the atoms around this pair, leaving aside any in which it goes back. Also relaxed: Al–Zn (3.21 Å), 0.03 eV higher; Al–Zn (3.11 Å), 0.12 eV higher."]}, "run_times": {"this_property": ["The learned potential PET-OMat, relaxations of a supercell with an antisite pair (96 atoms, 3 defect positions): 32 s on 16 vCPUs (Intel Xeon).", "r²SCAN relaxation in a fixed cell, 4 runs (96 atoms, 9 k-points): from 33 s (4 steps) to 53 s (5 steps) on 16 vCPUs (Intel Xeon), summing to 2.8 min.", "r²SCAN single point, 9 runs (96 atoms): from 20 s (16 k-points) to 50 s (9 k-points, spin-polarised) on 16 vCPUs, summing to 5.8 min.", "r²SCAN single point, 2 runs (8 atoms): 5 s (192 k-points) and 7 s (108 k-points) on 4 vCPUs (Intel Xeon).", "Together these used 2.4 vCPU-hours.", "Its runs, timed or not, include those on the perfect crystal."]}}